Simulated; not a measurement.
{"formula": "SrTi(BO3)2", "space_group": "R-3", "property": "spin–orbit splittings at the band edges", "method": {"name": "r²SCAN with spin–orbit coupling", "program": "dft", "known_error": "In our tests on 11 semiconductors with no atom heavier than tellurium, r²SCAN's split-off energies were typically 5% under the measured ones (in Carrier and Wei, arXiv:cond-mat/0403409), while its gaps are usually too narrow, and its spin splittings have had only one test against measurement (Sakano et al., arXiv:1205.3005)."}, "notes": ["The bands, and so the gap, were made self-consistent with spin–orbit coupling, with no atom moved.", "The crystal has an inversion, which with time reversal keeps every level twofold, so no band's spins are split.", "Coordinates of k are in the reciprocal axes of the conventional cell.", "The remaining notes are on the crystal's structure and ground state.", "In a wide-gap oxide of Ti, V, Nb, Ta, Mo or W, the gap in r²SCAN is typically 0 to 15% below the measured edge of absorption, by our tests."], "structure": {"cell": {"a": 4.916, "c": 16.144}, "sites": [["Sr", "3a", 0, 0, 0], ["Ti", "3b", 0, 0, 0.5], ["B", "6c", 0, 0, 0.2352], ["O", "18f", 0.026, 0.4291, 0.9045]], "relaxed_in": "r²SCAN", "starting_structure": "a calculated one, made by putting other elements into a structure from the Materials Project or the Crystallography Open Database and relaxing it with the learned potential PET-OMat"}, "values": {"r²SCAN_gap_without_the_coupling_eV": 3.48, "r²SCAN_gap_with_the_coupling_eV": 3.48, "valence_top_at": "zone-boundary point k = (0, 0.5, 1)", "conduction_bottom_at": "Γ", "valence_spin_splitting_meV": 0, "valence_spin_splitting_coefficient_α_eV_Å": 0, "conduction_spin_splitting_meV": 0, "conduction_spin_splitting_coefficient_α_eV_Å": 0}, "ground_state": {"method": "r²SCAN", "program": "dft", "energy_above_hull_meV_per_atom": 8, "magnetic_order": "none"}, "notes_on_the_results": {"notes": ["Without the coupling, the conduction edge at Γ has three levels within 161 meV. With it, the second pair of levels there lies 155 meV higher than the first, and the third 172 meV higher. The closest fit to one threefold level has a split-off energy of 28 meV. That doesn't count as a value, since unrelated levels can fit so small an energy by chance.", "Without the coupling, the valence edge isn't a threefold level that lies clear of the other bands, so it gets no split-off energy."]}, "run_times": {"this_property": ["r²SCAN+SOC single point with band energies (10 atoms, 98 k-points, with a search for the band edges over many further k-points): 10 s on 16 vCPUs (AMD EPYC)."]}}